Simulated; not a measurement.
{"formula": "Rb2PdVS4", "space_group": "Fddd", "property": "magnetic ground state among collinear orders", "method": {"name": "r²SCAN+rVV10", "program": "dft", "known_error": "On metals with no moment on V to Ni or in an f shell in our tests, it told rightly whether a magnet has a net moment or is an antiferromagnet in 4 of 7, gave moments to 7 of 18 that have no magnetic order, and made weak magnets' moments several times too large. Its competing phases and elements may have used any of our builds. Put on one zero, their energies agreed within 0.13 meV per atom in nine of ten, but about one magnetic run in fifty ended in another state."}, "notes": ["The moments are spins alone, and a site's is that within a sphere whose radius is about 0.4 of its atom's shortest bond."], "caution": "Some of these results are doubtful; see the notes after them.", "structure": {"origin_choice": 2, "cell": {"a": 5.606, "b": 13.246, "c": 22.542}, "sites": [["Rb", "16g", 0.125, 0.125, 0.3009], ["Pd", "8a", 0.125, 0.125, 0.125], ["V", "8b", 0.125, 0.125, 0.625], ["S", "32h", 0.0974, 0.2754, 0.8214]], "relaxed_in": "r²SCAN+rVV10", "starting_structure": "a calculated one from the Alexandria database"}, "values": {"magnetic_order": "antiferromagnetic", "kind_of_order_is_decided_in_this_method": true, "net_moment_μB_per_formula_unit": 0.0, "site_moments_μB": {"Pd": [0.28, -0.28], "S": [0.05, -0.05]}, "list_of_orders": [{"order": "the ground state's order (spins opposed in all of the Pd–Pd pairs at 5.62 Å, 1/4 at 6.67 Å and half at 7.16 Å)", "energy_meV_per_magnetic_atom": -5.1}, {"order": "spins opposed in all of the Pd–Pd pairs at 5.62 Å, 3/4 at 6.67 Å and half at 7.16 Å", "energy_meV_per_magnetic_atom": -3.0}, {"order": "spins opposed in none of the Pd–Pd pairs at 5.62 Å, all at 6.67 Å and none at 7.16 Å", "energy_meV_per_magnetic_atom": -1.6}, {"order": "spins opposed in none of the Pd–Pd pairs at 5.62 Å, half at 6.67 Å and all at 7.16 Å", "energy_meV_per_magnetic_atom": -0.6}, {"order": "parallel spins (0.1 μB on Pd)", "energy_meV_per_magnetic_atom": 0}]}, "ground_state": {"method": "r²SCAN+rVV10", "program": "dft", "energy_above_hull_meV_per_atom": 69}, "notes_on_the_results": {"notes": ["By their coarse meshes of k-points, the list's energies can be several meV off.", "Spins are opposed in all of the Pd–Pd pairs at 5.61 Å and in 1/4 at 6.68 Å. The spins form (111) layers 1.3 to 3.8 Å apart, two up and two down. Only some starts reach its moments, and DFT often gives such a metal moments that the real one lacks, so this one's may not be real.", "This is the lowest state found from seven collinear starts. The list's distances and energies, per Pd, are from rougher runs with fewer k-points, on the structure relaxed from parallel spins. With the two compared states relaxed and with the full k-points, this state lies 8.9 meV per Pd below parallel spins. The list leaves out further states, from +0.2 up.", "In its magnetic order, a distortion strains the crystal by up to 0.5% and shifts atoms by up to 0.04 Å, which is averaged out in the structure that is given."]}}